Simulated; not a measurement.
{"property": "how strain changes a hop's barrier", "host": "diamond", "formula": "C", "defect": "N on a site of C paired with a vacancy of C", "symbol": "N_C–v_C", "method": "Plane-wave PAW DFT, in a supercell of 256 sites with one k-point away from Γ, Gaussian smearing of 0.01 eV and no symmetry, at 0 K and without vibrations, dispersion or spin–orbit coupling. The starts are the lowest form and the highest saddle of the lowest path for long-range travel that a search with elastic bands had found in r²SCAN, without strain and with an older build. That path keeps the vacancy within 3.0 Å of the guest. r²SCAN relaxed the atoms to 0.005 eV/Å without strain, and to 0.01 at each strain of the series. The saddle, to twice those forces, came from a minimum-mode search that tested its curvature and order once but not its ends, and was mostly followed by relaxations across that mode and our own Newton steps along it. HSE06 and PBEsol each moved the atoms again, without strain. Each method has its own lattice and elastic constants, and its cutoff's middle is 570 eV in r²SCAN, 510 eV in HSE06 and 510 eV in PBEsol. Each relaxed cell was searched for lower electronic states, with an open shell's net spin held. A strained one starts from the unstrained structure and magnetic order, so another form may come lower under strain. Dipoles come from the stress less the perfect supercell's, averaged over the defect's own symmetry. Charged formation energies have Kumagai and Oba's correction, with r²SCAN's static permittivity and its slope in the strain. Their dipoles take the band edge's own slope, in place of the program's estimated offset. A barrier is a plain difference of energies.", "known_error": "This kind missed its check against measurements. The main methods missed five measured migration volumes, all small, by 93% of their mean size on average. Only one was in a host with a gap, germanium, where r²SCAN has the right sign but over twice the size. No saddle's anisotropy was checked. A migration volume can depend on the supercell's size, mostly in oxides and Ge. In r²SCAN a larger supercell changed 13 of 77 migration volumes by over 10% and 0.5 Å³, with a median of 19% among those. Ten of them were among the 32 in oxides, and two among the five in Ge.", "definitions": "Strain and stress are positive in tension. The conventional cell's a lies along x and its b in the plane of x and y, and tensors are listed as xx, yy, zz, yz, xz and xy. The elastic dipole is minus the formation energy's slope in the strain, with the atoms' chemical potentials fixed. The relaxation volume is that energy's slope in the pressure, where 1 Å³ is 6.24 meV/GPa. It's the crystal's change of volume at a fixed number of sites. An atom's listed neighbours are only its nearest, and may leave out bonds that are over about a tenth longer. So these volumes and the series leave out the new site that a vacancy's atom may take elsewhere, which its formation volume and enthalpy would include. A charged defect's values depend on where its electrons go, and have the Fermi level tied to the valence band's top unless they name the conduction band. Where a strain splits either edge, dipoles and slopes take its mean. The barrier is the saddle's energy over the lowest form's, which needn't lie beside it, and leaves out the defect's formation. The migration dipole is the saddle's less the mean over the lowest form's orientations, and a positive migration volume means that pressure raises the barrier. Under biaxial strain the crystal is a film on the named plane with a free face, and under uniaxial stress a bar along the named direction with free sides, both by linear elasticity. Slopes are for the printed orientation under each equivalent plane or direction. The series takes at each sign the one that lowers the energy most, as if the defect could turn, and does so for the form and the saddle separately, so it gives the easiest copy of this hop, which needn't be enough for long-range travel. The barrier's slopes hold only while a strain splits the lowest form's orientations by less than kT.", "notes": ["By the search, a change of spin on the way could lower the barrier.", "Another saddle on the path lay within 0.15 eV of this one, and could become the highest under strain.", "This charge needn't be the stable one at a given Fermi level."], "host_crystal": {"space_group": "Fd-3m", "a_b_c_Å": {"r²SCAN": [3.56, 3.56, 3.56], "HSE06": [3.546, 3.546, 3.546], "PBEsol": [3.554, 3.554, 3.554]}, "volume_per_atom_Å3": {"r²SCAN": 5.64, "HSE06": 5.57, "PBEsol": 5.61}, "bulk_modulus_GPa": {"r²SCAN": 451, "HSE06": 470, "PBEsol": 450}, "elastic_constants_in_r²SCAN_GPa": {"C11": 1114, "C12": 120, "C44": 588}, "band_gap_eV": {"r²SCAN": 4.36, "HSE06": 5.33, "PBEsol": 4.03}, "gap_under_pressure_meV_per_GPa": {"r²SCAN": 5.2, "HSE06": 5.3, "PBEsol": 5.0}}, "lowest_form": {"charge": -1, "net_spin_μB": 2, "structure_in_r²SCAN": {"point_group_within_0.04_Å": "3m", "in_words": "One N has 3 C at 1.47 Å, and lies 0.15 Å from a site of C, which in the perfect crystal has 4 neighbours at a mean 1.54 Å. A site of C, which in the perfect crystal has 4 neighbours at a mean 1.54 Å, is empty, with 3 C at 1.63 Å and 1 N at 1.69 Å from its middle. The largest moments, in μB, are 0.43 on C, 0.43 on C and 0.43 on C.", "nearest_atoms_Å": ["N 0.49 0.49 0.49", "C 1.29 1.29 -0.44", "C 1.29 -0.44 1.29", "C -0.44 1.29 1.29", "C 0.44 -1.44 -1.44", "C -1.44 0.44 -1.44", "C -1.44 -1.44 0.44"]}, "Bader_charges_and_volumes_in_r²SCAN": "N -1.00 e and 8.0 Å³", "elastic_dipole_eV": {"r²SCAN": [-0.1, -0.1, -0.1, 4.0, 4.0, 4.0], "HSE06": [-0.2, -0.2, -0.2, 4.2, 4.2, 4.2], "PBEsol": [-0.4, -0.4, -0.4, 3.9, 3.9, 3.9]}, "relaxation_volume_Å3": {"r²SCAN": 0.0, "HSE06": -0.1, "PBEsol": -0.1}, "relaxation_volume_with_the_Fermi_level_at_the_conduction_band_Å3": {"r²SCAN": -0.9, "HSE06": -0.9, "PBEsol": -0.9}}, "saddle": {"charge": -1, "net_spin_μB": 2, "structure_in_r²SCAN": {"point_group_within_0.04_Å": "1", "in_words": "One N has 3 C at 1.46 to 1.48 Å, and lies 0.17 Å from a site of C, which in the perfect crystal has 4 neighbours at a mean 1.54 Å. One C lies between the sites, with 3 C at 1.50 to 1.60 Å. A site of C, which in the perfect crystal has 4 neighbours at a mean 1.54 Å, is empty, with 1 C at 1.04 Å and 2 C at 1.56 Å from its middle. A site of C, which in the perfect crystal has 4 neighbours at a mean 1.54 Å, is empty, with 2 C at 1.52 to 1.62 Å and 1 N at 1.71 Å from its middle. The host's other largest moves are C by 0.67 Å. The largest moments, in μB, are 0.50 on C, 0.34 on C, 0.25 on C and 0.10 on C.", "nearest_atoms_Å": ["N -1.20 0.45 -1.07", "C 0.71 -0.27 0.36", "C 1.02 1.19 0.28", "C -2.00 -0.48 -1.86", "C -0.27 1.25 -1.86", "C -1.99 1.26 -0.13", "C 0.86 -1.32 -0.84", "C 1.56 -0.67 1.59", "C -0.15 1.40 1.60", "C -1.12 -1.47 0.87", "C 2.62 0.26 -1.09"]}, "Bader_charges_and_volumes_in_r²SCAN": "N -1.02 e and 7.7 Å³; C +0.02 e and 6.5 Å³", "elastic_dipole_eV": {"r²SCAN": [8.2, 8.3, -12.5, -6.0, -0.6, -25.0], "HSE06": [6.5, 7.5, -13.3, -6.9, -0.6, -25.3], "PBEsol": [6.9, 6.9, -13.1, -5.6, 0.8, -23.4]}, "relaxation_volume_Å3": {"r²SCAN": 0.5, "HSE06": 0.1, "PBEsol": 0.1}, "relaxation_volume_with_the_Fermi_level_at_the_conduction_band_Å3": {"r²SCAN": -0.4, "HSE06": -0.8, "PBEsol": -0.7}}, "hop": {"largest_moves_between_its_ends": "C by (0.4, 0.9, 0.5) Å and C by (0.9, 0.3, -0.4) Å", "barrier_eV": {"r²SCAN": 6.66, "HSE06": 6.77, "PBEsol": 6.22}, "migration_dipole_eV": {"r²SCAN": [8.2, 8.4, -12.4, -6.0, -0.6, -25.0], "HSE06": [6.7, 7.7, -13.1, -6.9, -0.6, -25.3], "PBEsol": [7.3, 7.2, -12.7, -5.6, 0.8, -23.4]}, "migration_volume_Å3": {"r²SCAN": 0.5, "HSE06": 0.1, "PBEsol": 0.2}, "slopes_of_the_barrier": {"meV_per_%_of_biaxial_strain": {"(0 0 1)": {"r²SCAN": -193, "HSE06": -175, "PBEsol": -179}, "(0 1 0)": {"r²SCAN": 60, "HSE06": 82, "PBEsol": 73}, "(1 0 0)": {"r²SCAN": 58, "HSE06": 70, "PBEsol": 74}}, "meV_per_%_of_strain_under_uniaxial_stress": {"[1 1 0]": {"r²SCAN": 158, "HSE06": 169, "PBEsol": 149}, "[1 -1 0]": {"r²SCAN": -349, "HSE06": -343, "PBEsol": -325}, "[1 0 -1]": {"r²SCAN": 23, "HSE06": 35, "PBEsol": 44}, "[0 1 1]": {"r²SCAN": 90, "HSE06": 105, "PBEsol": 93}, "[1 0 1]": {"r²SCAN": 36, "HSE06": 47, "PBEsol": 28}, "[0 1 -1]": {"r²SCAN": -32, "HSE06": -35, "PBEsol": -20}}}, "classical_rates_with_an_assumed_prefactor_of_1e13_per_s": {"at_400_°C": {"log10_of_hops_per_s": {"r²SCAN": -36.9, "HSE06": -37.7, "PBEsol": -33.6}, "factor_at_1_GPa_of_pressure": {"r²SCAN": 0.95, "HSE06": 0.98, "PBEsol": 0.98}, "range_of_the_methods_in_decades": 4.1}, "at_1000_°C": {"log10_of_hops_per_s": {"r²SCAN": -13.4, "HSE06": -13.8, "PBEsol": -11.6}, "factor_at_1_GPa_of_pressure": {"r²SCAN": 0.97, "HSE06": 0.99, "PBEsol": 0.99}, "range_of_the_methods_in_decades": 2.2}}}, "agreement_of_the_methods": "Each of the defect's volumes and slopes has 3 methods. Of the 11 that aren't close to zero, they agree on every sign, and their range is a median 21% of the largest size.", "series_in_r²SCAN": {"hydrostatic_pressure": {"volume_change_%": [-1.5, 0.0, 1.5], "pressure_GPa": [6.98, 0.0, -6.57], "lowest_form": {"mean_distance_from_N_to_its_3_nearest_C_Å": [1.464, 1.471, 1.477], "mean_distance_from_an_empty_site_of_C_to_its_neighbours_Å": [1.629, 1.644, 1.66]}, "saddle": {"mean_distance_from_N_to_its_3_nearest_C_Å": [1.46, 1.466, 1.472], "mean_distance_from_an_empty_site_of_C_to_its_neighbours_less_any_that_has_left_its_site_Å": [1.488, 1.504, 1.516]}, "barrier_eV": [6.679, 6.659, 6.637]}, "biaxial_strain_on_(0 0 1)_unless_another_is_named": {"strain_%": [-2.0, -1.0, 0.0, 1.0, 2.0], "stress_GPa": [-26.09, -12.55, 0.0, 11.63, 22.39], "volume_change_per_unit_strain": 1.78, "lowest_form": {"mean_distance_from_N_to_its_3_nearest_C_Å": [1.456, 1.463, 1.471, 1.478, 1.485], "mean_distance_from_an_empty_site_of_C_to_its_neighbours_Å": [1.609, 1.627, 1.644, 1.663, 1.681]}, "saddle": {"plane": ["(0 1 0)", "(0 1 0)", null, "(0 0 1)", "(0 0 1)"], "mean_distance_from_N_to_its_3_nearest_C_Å": [1.451, 1.458, 1.466, 1.473, 1.481], "mean_distance_from_an_empty_site_of_C_to_its_neighbours_less_any_that_has_left_its_site_Å": [1.462, 1.477, 1.504, 1.522, 1.54]}, "barrier_eV": [6.537, 6.597, 6.659, 6.468, 6.28]}, "uniaxial_stress_along_[1 1 0]_unless_another_is_named": {"strain_%": [-1.0, 0.0, 1.0], "stress_GPa": [-12.31, 0.0, 11.54], "volume_change_per_unit_strain": 0.88, "lowest_form": {"direction": ["[1 -1 0]", null, "[1 1 0]"], "mean_distance_from_N_to_its_3_nearest_C_Å": [1.465, 1.471, 1.472], "mean_distance_from_an_empty_site_of_C_to_its_neighbours_Å": [1.635, 1.644, 1.653]}, "saddle": {"direction": ["[1 1 0]", null, "[1 -1 0]"], "mean_distance_from_N_to_its_3_nearest_C_Å": [1.461, 1.466, 1.468], "mean_distance_from_an_empty_site_of_C_to_its_neighbours_less_any_that_has_left_its_site_Å": [1.5, 1.504, 1.519]}, "barrier_eV": [6.538, 6.659, 6.349]}}, "run_times": ["r²SCAN relaxation and search for lower states of the perfect supercell, in the DFT code (256 atoms): 198 s on 8 vCPUs (AMD EPYC).", "r²SCAN relaxation and search for lower states, in the DFT code (255 atoms): 706 s on 8 vCPUs (Intel Xeon).", "r²SCAN relaxations and searches for lower states under strain of the perfect supercell, in the DFT code, 5 runs (256 atoms): 145 to 320 s each on 8 vCPUs (AMD EPYC).", "r²SCAN relaxations and searches for lower states under strain, in the DFT code (255 atoms): 1,689 s on 8 vCPUs (AMD EPYC).", "r²SCAN saddle search and search for lower states, in the DFT code (255 atoms): 3,075 s on 8 vCPUs (Intel Xeon).", "r²SCAN saddle searches and searches for lower states under strain, in the DFT code (255 atoms): 13,577 s on 8 vCPUs (Intel Xeon).", "HSE06 relaxation and search for lower states of the perfect supercell, in the DFT code (256 atoms): 982 s on 8 vCPUs (AMD EPYC).", "HSE06 relaxation and search for lower states, in the DFT code (255 atoms): 26 s on one H100.", "HSE06 saddle search and search for lower states, in the DFT code (255 atoms): 117 s on one H100.", "PBEsol relaxation and search for lower states of the perfect supercell, in the DFT code (256 atoms): 54 s on 8 vCPUs (AMD EPYC).", "PBEsol relaxation and search for lower states, in the DFT code (255 atoms): 203 s on 8 vCPUs (AMD EPYC).", "PBEsol saddle search and search for lower states, in the DFT code (255 atoms): 1,094 s on 8 vCPUs (Intel Xeon)."]}